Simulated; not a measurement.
{"formula": "AgInTe2", "space_group": "Pna2_1", "property": "electronic permittivity and Born charges", "method": {"name": "HSE06 perturbation theory, with the ions held, on the structure from r²SCAN+rVV10", "program": "dft", "known_error": "In our tests of HSE06 on 19 crystals without moments, the electronic permittivity was typically 2% from the measured one, and at worst 35% too low."}, "notes": ["The structure's stability wasn't tested in HSE06.", "The values leave out spin–orbit coupling.", "The remaining notes are on the crystal's structure and ground state.", "r²SCAN+rVV10 puts Cu's and Ag's filled d levels too high, so such a compound's gap is typically 0.6 to 1.1 eV too narrow, and can close.", "With spin–orbit coupling a gap in r²SCAN+rVV10 is usually too narrow, so it needn't be nearer the real one than the gap without."], "caution": "Some of these results are doubtful; see the notes after them.", "structure": {"cell": {"a": 7.846, "b": 9.11, "c": 7.488}, "sites": [["Ag", "4a", 0.0906, 0.1233, 0], ["In", "4a", 0.0777, 0.626, 0.0045], ["Te", "4a", 0.0786, 0.6299, 0.629], ["Te", "4a", 0.0852, 0.1206, 0.6298]], "relaxed_in": "r²SCAN+rVV10", "starting_structure": "a guess, made by putting other elements into another crystal's structure, and relaxing or resizing it with learned potentials"}, "values": {"electronic_permittivity": null, "refractive_index": null, "principal_refractive_indices": null, "birefringence": null, "reflectance_below_the_gap": null, "electronic_polarisability_Å3_per_formula_unit": null, "electronic_permittivity_tensor": null, "born_charges_e": null}, "ground_state": {"method": "r²SCAN+rVV10", "program": "dft", "energy_above_hull_meV_per_atom": 6, "magnetic_order": "none"}, "notes_on_the_results": {"notes": ["Those differ slightly, which adds to the error of any difference between the runs, and can by itself fail a check.", "The numbers that follow are only as calculated, and are too unsure to count as results. The response to a field didn't converge with the k-points of our usual mesh, and no finer one was run.", "Electronic permittivity ε∞, with the ions held: 7.93 along a, 7.95 along b and 7.95 along c, with a mean of 7.94. Well below the gap and above the vibrations, the mean gives a refractive index of 2.818, and the birefringence is 0.004.", "Born charges in e, as means over directions: Ag +1.08, In +2.71, Te1 −1.89 (principal values −2.65, −1.66 and −1.36), Te2 −1.90 (principal values −2.54, −1.74 and −1.42).", "Where the gap without exact exchange is narrow or closed, as it is here, HSE06's electronic permittivity can be far off.", "The remaining notes are on the crystal's structure and ground state.", "The crystal lies 6 meV per atom above another structure of this formula, a measured one (COD 1509412) in space group I-42d."]}, "run_times": {"this_property": ["HSE06 single point (16 atoms, 3×3×3 k-mesh): 79 s on 16 vCPUs (Intel Xeon).", "HSE06 DFPT permittivity and Born charges with their ground state (16 atoms, 3×3×3 k-mesh): 50 min on 32 vCPUs (Intel Xeon).", "r²SCAN DFPT permittivity and Born charges with their ground state (16 atoms, 3×3×3 k-mesh): 4.8 min on 16 vCPUs (Intel Xeon).", "r²SCAN DFPT permittivity and Born charges with their ground state (16 atoms, 72 k-points, further k-points of its own for the field's response): 4.2 min on 16 vCPUs (Intel Xeon).", "Together these used 29 vCPU-hours."]}}